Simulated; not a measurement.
{"formula": "RaSnS3", "space_group": "Pnma", "property": "Mössbauer parameters", "of": {"nucleus": "119Sn"}, "method": {"name": "r²SCAN+rVV10", "program": "dft", "known_error": "In our tests its isomer shifts missed 27 measured ones by 0.12 mm/s on average, and its splittings were typically a quarter off, and too large for tin(II)."}, "notes": ["The parameters are for atoms at rest. Velocities are for the γ ray of 23.87 keV. The splitting has the sign of eQVzz, for the excited level's tabulated quadrupole moment Q of −132 mb (Stone, IAEA, INDC(NDS)-0833, 2021).", "The isomer shift is against CaSnO₃ or SnO₂, from the density at the nucleus by a straight line that is fitted to the measured shifts of 27 sites. How well it ranks similar crystals hasn't been tested.", "Spin–orbit coupling is left out, which can move the gradients at and beside Sn. In our tests it moved some heavy elements' by next to nothing, and Bi's in Bi₂Se₃ by over half.", "The remaining notes are on the crystal's structure and ground state.", "Nearly all the compounds of Ra from which the hull is built are copies of like elements' compounds, so a missing competing phase is likelier than usual.", "The gap in r²SCAN+rVV10 is typically 20 to 30% too narrow, by our tests."], "values": {"sites": {"Sn": {"isomer_shift_mm_per_s": 1.16, "quadrupole_splitting_mm_per_s": 0.8, "Vzz_1e21_V_per_m2": -9.36, "asymmetry": 0.45, "Vzz_axis": "towards a neighbouring S"}}}, "structure": {"cell": {"a": 8.723, "b": 3.965, "c": 14.82}, "sites": [["Ra", "4c", 0.0743, 0.25, 0.1727], ["Sn", "4c", 0.3356, 0.25, 0.9438], ["S", "4c", 0.2169, 0.25, 0.7939], ["S", "4c", 0.3317, 0.25, 0.5023], ["S", "4c", 0.4721, 0.25, 0.0989]], "relaxed_in": "r²SCAN+rVV10", "starting_structure": "a guess, made by putting other elements into another crystal's structure, with its cell estimated from like compounds, by learned potentials and a fit to DFT's volumes"}, "ground_state": {"method": "r²SCAN+rVV10", "program": "dft", "energy_above_hull_meV_per_atom": 5, "magnetic_order": "none"}, "notes_on_the_results": {"notes": ["By Löwdin's projections, Sn's valence shell holds 1.16 s and 1.95 p electrons, of which the p orbital along the axis of Vzz holds 0.67 electrons, and the two across it 0.64 each on average. These counts move charge from anions to cations, so they compare only between sites with like neighbours, and to about 0.03 electron. In our tests an imbalance of under 0.2 electron followed the gradient poorly. In a few test crystals an s electron was worth about +3.6 mm/s of shift, and a p electron −0.4."]}, "run_times": {"this_property": ["r²SCAN+rVV10 single point with electric field gradients (20 atoms, 84 k-points): 21 s on 16 vCPUs (Intel Xeon).", "r²SCAN+rVV10 single point (20 atoms, 84 k-points): 27 s on 16 vCPUs (Intel Xeon).", "Together these used 13 vCPU-minutes."]}}